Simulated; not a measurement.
{"formula": "Zr6MnGe2", "space_group": "P-62m", "property": "magnetic ground state among collinear orders", "method": {"name": "r²SCAN", "program": "dft", "known_error": "On metals of V to Ni other than oxides and halides in our tests, it told rightly whether a magnet has a net moment or is an antiferromagnet in 82 of 96, made strong magnets' net moments 14% too large on average, and gave moments to 13 of 22 that have no magnetic order. Its competing phases and elements may have used any of our builds. Put on one zero, their energies agreed within 0.13 meV per atom in nine of ten, but about one magnetic run in fifty ended in another state."}, "notes": ["The moments are spins alone, and a site's is that within a sphere whose radius is about 0.4 of its atom's shortest bond.", "A label such as Zr2 counts that element's sites, in the structure's order.", "The polarisation is averaged over about 0.1 eV.", "Moments that are too large can reverse the polarisation's sign, as they do in iron.", "In our tests r²SCAN made most magnetic metals' net moments too large, a few by over half. A weak moment can be several times too large, and even a large one may not be real."], "caution": "Some of these results are doubtful; see the notes after them.", "values": {"magnetic_order": "ferromagnetic", "kind_of_order_is_decided_in_this_method": true, "net_moment_μB_per_formula_unit": 2.29, "magnetisation_T": 0.15, "site_moments_μB": {"Zr2": -0.08, "Mn": 2.76}, "spin_polarisation_at_fermi_level_percent": 50, "list_of_orders": [{"order": "parallel spins", "energy_meV_per_magnetic_atom": 0}, {"order": "spins opposed in none of the Mn–Mn pairs at 3.75 Å and 2/3 at 7.48 Å", "energy_meV_per_magnetic_atom": 13.7}, {"order": "spins opposed in half of the Mn–Mn pairs at 3.75 Å and none at 7.48 Å", "energy_meV_per_magnetic_atom": 70}, {"order": "spins opposed in all of the Mn–Mn pairs at 3.75 Å and 2/3 at 7.48 Å", "energy_meV_per_magnetic_atom": 105}]}, "structure": {"cell": {"a": 7.475, "c": 3.752}, "sites": [["Zr", "3f", 0.4103, 0, 0], ["Zr", "3g", 0.7502, 0, 0.5], ["Mn", "1a", 0, 0, 0], ["Ge", "2d", "1/3", "2/3", 0.5]], "relaxed_in": "r²SCAN", "starting_structure": "a calculated one from the Open Quantum Materials Database"}, "ground_state": {"method": "r²SCAN", "program": "dft", "energy_above_hull_meV_per_atom": 65}, "notes_on_the_results": {"notes": ["By their coarse meshes of k-points, the list's energies can be several meV off.", "This is the lowest state found from six collinear starts. The list's distances and energies, per Mn, are from rougher runs with fewer k-points, on the structure relaxed from parallel spins. With the two compared states relaxed and with the full k-points, the best other state lies 14.2 meV per Mn higher. The list leaves out further states, from +116 up."]}}